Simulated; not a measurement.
{"material": "amorphous SiO₂/largely crystalline HfO₂ with an oxide layer of 50% Sc and 50% Zr", "family": "dipole layers between amorphous silica and largely crystalline hafnia", "design": {"dopant": "Sc", "codopant": "Zr", "share": 50}, "added_cations_1e14_per_cm2": {"Sc": 3.63, "Zr": 3.63}, "method": "Learned potentials made this structure. NEP89 quenched the two films, and PET-MAD relaxed them, and then, with every mass set to 25 u, melted the middle of the stack at 5000 K, held it at 3200 K for 4.5 ps, cooled it to 1400 K in 9 ps and then to 100 K, and relaxed it. r²SCAN at 500 eV (PAW, Γ point, dipole correction) then relaxed it for up to 12 steps, towards 0.12 eV/Å. Atoms tagged 0 stayed where the potentials put them, and those tagged 2 moved as one body. The undoped stacks' and crystalline oxides' values were calculated beforehand in the DFT code, with the same PAW files. A threshold shift is the vacuum step of a blank, which is the same stack with a layer of HfO₂, less this stack's.", "check_against_measurements": "This method missed its check: for six elements, differences between mean shifts were 0.32 V off, where 0.25 was allowed and predicting no change gives 0.44. That supports a large change's direction, and not its size. The other quantities are unchecked. Measured with Sc alone, in other stacks: −0.05 V for a whole film of its oxide, with fixed charge taken out (Adachi et al., ECS Transactions 11(4), 157, 2007). No measured shift was compared for Zr.", "limits": "There is no silicon channel, gate metal or fixed charge, and the layer was put at the interface by hand. The potentials have no explicit long-range electrostatics. PET-MAD's energies favour large dipoles more than r²SCAN's do, so it probably exaggerates differences between layers. The slab's free faces can set its gap. The melt's height is fixed by an assumed volume for each oxide, which the added thickness mostly repeats.", "note": "This is one small glass. Its step scatters from glass to glass by 0.6 to 1.2 V, depending on the layer, so only the mean of many is a prediction. A state's shares are as the DFT code divides it among the atoms, and another division would give other shares.", "zero_of_the_shifts": "The blank only adds HfO₂ to HfO₂, which should shift nothing, yet its vacuum step lies 0.26 ± 0.05 V from that of the stack with no layer, for an unknown cause. So the zero of these shifts is unsure by about that much, and those from the blank were mostly more negative than the measured ones. This layer's mean shift is negative from the blank and positive from the stack with no layer, so the calculation doesn't show which way it moves a threshold.", "threshold_shift_of_all_cells_V": {"mean": -0.01, "standard_error": 0.059, "cells": 127, "mean_from_the_stack_with_no_layer": 0.251}, "r2SCAN": {"vacuum_step_hafnia_less_silica_eV": -1.635, "slab_gap_eV": 3.974, "highest_filled_state_shares": {"O": 0.94, "Si": 0.0, "Hf": 0.03, "Sc": 0.01, "Zr": 0.03}, "lowest_empty_state_shares": {"O": 0.42, "Si": 0.0, "Hf": 0.57, "Sc": 0.0, "Zr": 0.0}, "threshold_shift_V": -0.025, "largest_force_left_eV_per_angstrom": 0.094, "dopants": {"Sc": {"effective_coordination_number": 4.75, "oxygen_bond_angstrom": 2.063, "share_of_its_oxygens_on_Si": 0.5, "share_of_its_oxygens_on_Hf": 0.5}, "Zr": {"effective_coordination_number": 4.84, "oxygen_bond_angstrom": 2.044, "share_of_its_oxygens_on_Si": 0.32, "share_of_its_oxygens_on_Hf": 0.58}}, "Si_O_Si_bridges": 41, "oxygens_on_one_Si": 14, "O_O_bonds": 0}, "structure_from_the_learned_potentials": {"cell_angstrom": [10.5, 10.5, 29.0], "elements": "O O O O O O Si O O O O Si O Si O O O O O O Si Si O O O Si O O Si Si O O Si O O O Si Si O O O Si O Si O Si O O O O O Si Si Si O O Si Si O Si O Si O Si O O O Si O O O Si O Hf Hf O O Hf O Hf Hf O O Hf O O Hf O O O O O Hf Hf Hf O O O O O O Hf O Hf O O O Hf O Hf O Hf Hf Hf O O Hf O O O O O O Hf O O O O O O O O Hf O O O Hf Hf O O Hf Hf O O Sc O O O Zr O Zr Zr O O O Sc O O O Zr Sc Sc O O O O", "tags": "0111001010010010101010111001010000101100101101000110011100100100110111011222112211222222211111112221222212221112211111212111122211211221212221111111111111111111111111", "positions_angstrom": [[5.513, 0.102, 5.572], [9.578, 0.707, 9.838], [10.344, 6.687, 12.101], [6.087, 6.835, 10.296], [1.048, 9.253, 6.336], [4.401, 6.578, 8.461], [4.423, 3.356, 9.76], [0.268, 1.223, 5.531], [5.254, 2.149, 10.576], [9.171, 1.807, 7.518], [7.974, 6.078, 5.403], [4.765, 3.034, 15.045], [6.774, 4.021, 6.382], [9.333, 6.546, 8.145], [7.774, 1.084, 11.781], [2.059, 8.61, 8.65], [7.847, 7.255, 12.054], [5.366, 3.629, 8.463], [9.332, 6.868, 9.752], [2.837, 3.448, 9.023], [5.094, 7.698, 9.388], [8.251, 4.642, 6.182], [4.182, 4.373, 11.019], [5.344, 0.399, 12.612], [5.439, 3.183, 13.522], [6.03, 10.327, 8.586], [4.247, 4.987, 6.419], [6.391, 10.425, 10.124], [10.263, 1.562, 8.67], [2.46, 8.668, 10.194], [8.074, 7.434, 7.59], [4.642, 2.486, 6.164], [9.298, 1.867, 5.897], [9.106, 3.44, 5.46], [9.284, 9.153, 11.301], [2.879, 0.58, 6.071], [6.113, 0.956, 11.343], [1.299, 6.126, 11.699], [4.71, 0.629, 8.046], [7.489, 8.835, 5.476], [2.366, 0.461, 13.271], [4.408, 0.924, 6.456], [1.946, 7.281, 10.812], [1.55, 0.698, 11.948], [7.22, 0.104, 7.533], [6.7, 6.204, 11.643], [5.75, 8.758, 8.349], [9.016, 5.047, 7.571], [2.831, 7.26, 6.515], [10.372, 0.766, 12.379], [1.809, 9.976, 10.89], [1.318, 0.357, 6.452], [1.547, 7.996, 7.242], [1.595, 3.33, 10.11], [7.967, 5.565, 17.279], [1.3, 4.7, 10.943], [7.268, 7.373, 6.157], [4.265, 6.544, 6.839], [6.023, 6.962, 16.157], [5.257, 3.793, 6.85], [1.049, 0.831, 7.989], [7.418, 6.262, 15.878], [5.643, 7.14, 6.196], [7.098, 10.354, 5.921], [1.87, 2.125, 11.198], [4.074, 8.579, 10.313], [0.276, 7.023, 7.525], [9.154, 0.274, 11.323], [5.564, 6.136, 12.832], [0.254, 2.974, 9.292], [8.124, 0.929, 5.259], [9.215, 7.521, 11.262], [0.935, 1.04, 18.124], [0.465, 1.908, 23.31], [0.465, 7.162, 23.308], [5.718, 3.061, 23.732], [1.081, 6.346, 19.006], [4.337, 7.634, 19.847], [9.219, 8.312, 23.733], [9.216, 9.747, 22.204], [0.214, 7.827, 19.846], [9.222, 9.585, 20.084], [2.21, 8.31, 23.734], [7.465, 7.164, 23.313], [7.465, 0.658, 21.724], [3.964, 0.658, 21.722], [2.215, 4.496, 22.211], [5.716, 8.312, 23.741], [9.216, 5.87, 23.682], [5.854, 4.519, 20.159], [3.696, 5.861, 18.972], [2.224, 8.85, 20.032], [7.484, 8.7, 19.367], [2.252, 9.746, 18.111], [9.388, 0.251, 18.007], [9.327, 4.458, 20.107], [7.469, 3.384, 21.917], [3.965, 5.909, 21.726], [0.468, 5.901, 21.729], [9.872, 10.21, 15.997], [0.467, 3.375, 21.919], [3.965, 7.16, 23.313], [5.712, 0.62, 23.678], [2.214, 9.745, 22.203], [3.401, 0.874, 17.8], [0.465, 8.625, 21.91], [2.218, 5.868, 23.683], [5.717, 4.501, 22.207], [0.311, 8.921, 18.117], [4.08, 3.808, 19.422], [8.821, 7.085, 19.645], [5.715, 9.749, 22.209], [9.219, 4.499, 22.21], [7.211, 2.004, 19.795], [5.666, 9.299, 20.171], [7.23, 0.475, 18.526], [0.245, 3.172, 19.521], [8.315, 8.9, 17.576], [2.213, 3.057, 23.74], [2.371, 9.109, 16.26], [3.966, 3.383, 21.922], [1.033, 2.261, 15.192], [2.178, 3.689, 20.13], [2.105, 5.56, 17.539], [0.754, 6.598, 16.278], [9.214, 0.618, 23.677], [3.966, 8.632, 21.924], [0.465, 0.651, 21.725], [5.294, 10.074, 15.931], [3.365, 3.721, 17.539], [7.464, 5.91, 21.729], [8.464, 7.268, 15.238], [9.908, 8.164, 16.173], [9.216, 3.06, 23.737], [5.713, 5.87, 23.681], [5.945, 2.789, 16.176], [7.466, 1.914, 23.306], [7.593, 5.425, 19.319], [7.464, 8.632, 21.922], [2.214, 0.615, 23.675], [3.964, 1.91, 23.307], [4.544, 8.209, 16.195], [0.821, 3.782, 17.7], [6.239, 7.014, 19.284], [7.872, 3.468, 16.476], [4.053, 8.6, 18.16], [3.774, 4.301, 14.868], [0.38, 8.419, 14.424], [9.906, 1.333, 14.848], [3.835, 1.737, 15.37], [2.121, 2.236, 16.849], [4.093, 4.894, 12.934], [7.351, 4.734, 11.572], [8.518, 2.625, 14.324], [3.251, 6.584, 16.218], [4.117, 10.476, 14.09], [2.248, 5.986, 13.054], [3.826, 8.435, 14.264], [9.306, 1.761, 19.559], [2.015, 7.499, 14.759], [5.326, 1.036, 17.288], [7.353, 3.806, 13.297], [7.348, 4.91, 14.958], [7.521, 3.462, 18.493], [5.256, 2.125, 19.219], [9.054, 1.882, 16.734]]}, "structure_after_r2SCAN": {"cell_angstrom": [10.5, 10.5, 29.0], "elements": "O O O O O O Si O O O O Si O Si O O O O O O Si Si O O O Si O O Si Si O O Si O O O Si Si O O O Si O Si O Si O O O O O Si Si Si O O Si Si O Si O Si O Si O O O Si O O O Si O Hf Hf O O Hf O Hf Hf O O Hf O O Hf O O O O O Hf Hf Hf O O O O O O Hf O Hf O O O Hf O Hf O Hf Hf Hf O O Hf O O O O O O Hf O O O O O O O O Hf O O O Hf Hf O O Hf Hf O O Sc O O O Zr O Zr Zr O O O Sc O O O Zr Sc Sc O O O O", "tags": "0111001010010010101010111001010000101100101101000110011100100100110111011222112211222222211111112221222212221112211111212111122211211221212221111111111111111111111111", "positions_angstrom": [[5.513, 0.102, 5.572], [9.57, 0.688, 9.813], [10.428, 6.691, 12.06], [6.208, 6.862, 10.214], [1.048, 9.253, 6.336], [4.401, 6.578, 8.461], [4.418, 3.358, 9.737], [0.268, 1.223, 5.531], [5.23, 2.141, 10.535], [9.171, 1.807, 7.518], [7.974, 6.078, 5.403], [5.079, 3.016, 14.857], [6.774, 4.021, 6.382], [9.333, 6.546, 8.145], [7.783, 1.158, 11.742], [2.059, 8.61, 8.65], [7.925, 7.208, 12.06], [5.366, 3.629, 8.463], [9.357, 6.871, 9.744], [2.837, 3.448, 9.023], [5.13, 7.681, 9.378], [8.251, 4.642, 6.182], [4.224, 4.405, 10.961], [5.342, 0.419, 12.569], [5.67, 3.176, 13.32], [6.03, 10.327, 8.586], [4.247, 4.987, 6.419], [6.417, 10.436, 10.116], [10.263, 1.562, 8.67], [2.492, 8.56, 10.179], [8.074, 7.434, 7.59], [4.642, 2.486, 6.164], [9.298, 1.867, 5.897], [9.106, 3.44, 5.46], [9.258, 9.156, 11.294], [2.879, 0.58, 6.071], [6.106, 0.982, 11.311], [1.358, 6.06, 11.673], [4.71, 0.629, 8.046], [7.489, 8.835, 5.476], [2.305, 0.459, 13.284], [4.408, 0.924, 6.456], [2.013, 7.109, 10.667], [1.571, 0.607, 11.897], [7.22, 0.104, 7.533], [6.777, 6.201, 11.566], [5.75, 8.758, 8.349], [9.016, 5.047, 7.571], [2.831, 7.26, 6.515], [10.402, 0.747, 12.308], [1.814, 9.811, 10.949], [1.318, 0.357, 6.452], [1.547, 7.996, 7.242], [1.608, 3.27, 10.108], [8.363, 5.58, 16.918], [1.302, 4.577, 11.032], [7.268, 7.373, 6.157], [4.265, 6.544, 6.839], [6.39, 6.919, 15.821], [5.257, 3.793, 6.85], [1.049, 0.831, 7.989], [7.787, 6.237, 15.507], [5.643, 7.14, 6.196], [7.098, 10.354, 5.921], [1.915, 1.989, 11.091], [4.102, 8.525, 10.33], [0.276, 7.023, 7.525], [9.141, 0.274, 11.295], [5.621, 6.202, 12.721], [0.245, 2.967, 9.306], [8.124, 0.929, 5.259], [9.27, 7.516, 11.255], [1.312, 1.15, 17.944], [0.877, 1.945, 23.005], [0.878, 7.2, 23.003], [6.13, 3.098, 23.426], [1.612, 6.484, 18.775], [4.751, 7.652, 19.54], [9.631, 8.35, 23.428], [9.628, 9.785, 21.899], [0.624, 7.912, 19.553], [9.623, 9.624, 19.789], [2.622, 8.348, 23.429], [7.877, 7.201, 23.008], [7.877, 0.696, 21.418], [4.377, 0.696, 21.416], [2.628, 4.534, 21.906], [6.128, 8.349, 23.436], [9.628, 5.907, 23.376], [6.304, 4.542, 19.86], [4.157, 5.874, 18.669], [2.616, 8.977, 19.765], [7.882, 8.732, 19.08], [2.657, 9.804, 17.826], [9.776, 0.314, 17.754], [9.728, 4.469, 19.801], [7.881, 3.422, 21.612], [4.378, 5.947, 21.421], [0.881, 5.938, 21.424], [10.296, 10.273, 15.771], [0.879, 3.413, 21.614], [4.377, 7.198, 23.008], [6.125, 0.658, 23.373], [2.626, 9.783, 21.898], [3.787, 0.925, 17.592], [0.878, 8.662, 21.605], [2.63, 5.905, 23.378], [6.129, 4.538, 21.902], [0.709, 9.0, 17.829], [4.501, 3.845, 19.153], [9.255, 7.118, 19.302], [6.127, 9.786, 21.904], [9.631, 4.536, 21.905], [7.626, 2.096, 19.531], [6.058, 9.32, 19.859], [7.619, 0.52, 18.285], [0.663, 3.154, 19.258], [8.671, 8.961, 17.281], [2.626, 3.095, 23.434], [2.785, 9.3, 15.912], [4.378, 3.421, 21.617], [1.363, 2.463, 15.013], [2.59, 3.758, 19.843], [2.503, 5.61, 17.297], [1.098, 6.714, 16.09], [9.626, 0.655, 23.372], [4.378, 8.669, 21.619], [0.877, 0.689, 21.42], [5.601, 10.089, 15.72], [3.755, 3.75, 17.307], [7.876, 5.948, 21.424], [8.815, 7.284, 14.91], [10.21, 8.218, 15.895], [9.628, 3.097, 23.431], [6.126, 5.907, 23.376], [6.295, 2.735, 15.927], [7.878, 1.952, 23.001], [8.021, 5.456, 18.968], [7.877, 8.67, 21.617], [2.626, 0.653, 23.37], [4.377, 1.948, 23.002], [4.948, 8.191, 15.886], [1.211, 3.874, 17.48], [6.65, 7.045, 18.959], [8.242, 3.474, 16.156], [4.379, 8.569, 17.85], [4.088, 4.297, 14.782], [0.683, 8.474, 14.166], [10.332, 1.393, 14.623], [4.088, 1.768, 15.162], [2.49, 2.312, 16.625], [4.224, 4.914, 12.87], [7.4, 4.729, 11.409], [8.87, 2.617, 14.115], [3.59, 6.644, 15.954], [4.138, 10.471, 14.052], [2.364, 5.988, 12.984], [4.148, 8.415, 14.0], [9.669, 1.799, 19.317], [2.321, 7.576, 14.548], [5.74, 1.017, 17.113], [7.614, 3.632, 13.009], [7.671, 4.881, 14.604], [7.915, 3.502, 18.171], [5.669, 2.168, 18.948], [9.458, 1.937, 16.503]]}, "run_times": ["melt and quench of 2 cells with the learned potential PET-MAD, 64 runs (166 atoms): 2,042 to 5,586 s each on 4 vCPUs (AMD EPYC, Intel Xeon).", "r²SCAN relaxation, 128 runs (166 atoms): 121 to 901 s each on 16 vCPUs (AMD EPYC, Intel Xeon).", "HSE06 single point, 4 runs (166 atoms): 577 to 1,641 s each on 16 vCPUs (AMD EPYC, Intel Xeon)."]}